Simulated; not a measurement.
{"formula": "CuAl3As2Se2", "space_group": "P-4m2", "property": "Seebeck coefficient against doping and temperature", "of": {"carriers": "electrons"}, "method": {"name": "Boltzmann equation at a constant relaxation time, on HSE06's bands with spin–orbit coupling, as our own script fitted them to its levels and r²SCAN's", "program": "The DFT code and BoltzTraP2 26.3.1", "known_error": "In our only tests with gaps over 1 eV in r²SCAN, on three oxides and TiCoSb, whose gaps reach 2.2 eV, it fell short of all 14 measured coefficients, typically by a third. Our checks add no k-points between the lines that a note describes, so a value can occasionally be off by several times what they show, above all where many bands cross near an edge, as in a supercell."}, "notes": ["Each mass is that of one parabolic band with as many electrons and the same conductivity or Seebeck coefficient.", "The values without an axis are for grains of all orientations side by side.", "While one sign of carrier conducts, the coefficient depends on how the relaxation time changes with energy, and not on its length. The second set of values has scattering in proportion to the density of states, which in doped crystals missed measurements by more, nearly always falling short, and sometimes had the wrong sign.", "Doping only moves the Fermi level in the static crystal's bands, which is crude at 10²¹ per cm³. Phonon drag and polarons are left out, and whether the crystal can be so doped or so heated isn't calculated.", "The remaining notes are on the crystal's structure and ground state.", "r²SCAN puts Cu's and Ag's filled d levels too high, so such a compound's gap is typically 0.6 to 1.1 eV too narrow, and can close."], "caution": "Some of these results are doubtful; see the notes after them.", "structure": {"cell": {"a": 3.972, "c": 11.271}, "sites": [["Cu", "1a", 0, 0, 0], ["Al", "1d", 0, 0, 0.5], ["Al", "2f", 0.5, 0.5, 0.2469], ["As", "2g", 0, 0.5, 0.3728], ["Se", "2g", 0, 0.5, 0.8779]], "relaxed_in": "r²SCAN", "starting_structure": "a calculated one, made by putting other elements into a structure from the Materials Project or the Crystallography Open Database and relaxing it with the learned potential PET-OMat"}, "values": {"net_doping_per_cm3": [1e+18, 1e+19, 1e+20, 1e+21], "seebeck_coefficient_microvolt_per_K": {"300 K": [-470, -277, -117, -32], "600 K": [-572, -376, -191, -65], "900 K": [-631, -434, -243, -97]}, "seebeck_coefficient_with_scattering_by_density_of_states_microvolt_per_K": {"300 K": [-408, -218, -75, -9], "600 K": [-509, -314, -138, -21], "900 K": [-566, -369, -182, -38]}, "seebeck_coefficient_by_axis_microvolt_per_K": {"a": {"300 K": [-464, -270, -109, -32], "600 K": [-562, -366, -182, -66], "900 K": [-623, -426, -236, -100]}, "c": {"300 K": [-596, -401, -182, -32], "600 K": [-649, -449, -240, -62], "900 K": [-676, -477, -274, -84]}}, "conductivity_over_relaxation_time_1e18_per_ohm_m_s": {"300 K": [0.067, 0.67, 6.6, 56], "600 K": [0.065, 0.65, 6.4, 56], "900 K": [0.062, 0.62, 6.2, 54]}, "conductivity_over_relaxation_time_by_axis_1e18_per_ohm_m_s": {"a": {"300 K": [0.096, 0.95, 8.7, 66], "600 K": [0.086, 0.86, 8.2, 66], "900 K": [0.079, 0.79, 7.7, 65]}, "c": {"300 K": [0.01, 0.11, 2.2, 37], "600 K": [0.023, 0.23, 2.9, 36], "900 K": [0.029, 0.29, 3.1, 34]}}, "undoped_seebeck_coefficient_microvolt_per_K": {"900 K": -531}, "undoped_seebeck_coefficient_with_scattering_by_density_of_states_microvolt_per_K": {"900 K": -853}, "undoped_seebeck_coefficient_by_axis_microvolt_per_K": {"a": {"900 K": -516}, "c": {"900 K": -614}}, "undoped_conductivity_over_relaxation_time_1e18_per_ohm_m_s": {"900 K": 4.4e-05}, "undoped_conductivity_over_relaxation_time_by_axis_1e18_per_ohm_m_s": {"a": {"900 K": 5.6e-05}, "c": {"900 K": 2e-05}}, "undoped_carriers_of_each_sign_per_cm3": {"900 K": 500000000000000.0}, "fermi_level_above_the_conduction_band_bottom_eV": {"300 K": [-0.07, -0.01, 0.09, 0.36], "600 K": [-0.21, -0.08, 0.06, 0.35], "900 K": [-0.36, -0.18, 0.01, 0.33]}, "conductivity_mass_in_electron_masses": {"300 K": [0.42, 0.42, 0.43, 0.5], "600 K": [0.43, 0.43, 0.44, 0.51], "900 K": [0.45, 0.45, 0.46, 0.52]}, "seebeck_mass_in_electron_masses": {"300 K": [0.84, 0.85, 0.94, 1.1], "600 K": [0.92, 0.93, 0.95, 1.1], "900 K": [0.97, 0.97, 0.99, 1.2]}, "highest_power_factor_over_relaxation_time_1e10_W_per_m_K2_s": {"300 K": 9.0, "600 K": 26, "900 K": 51}, "doping_at_that_power_factor_per_cm3": {"300 K": 1e+20, "600 K": 2e+20, "900 K": 1e+21}, "seebeck_coefficient_at_that_power_factor_microvolt_per_K": {"300 K": -111, "600 K": -130, "900 K": -97}, "with_a_coefficient_of_at_least_100_microvolt_per_K": {"highest_power_factor_over_relaxation_time_1e10_W_per_m_K2_s": {"900 K": 51}, "doping_at_that_power_factor_per_cm3": {"900 K": 9e+20}, "seebeck_coefficient_at_that_power_factor_microvolt_per_K": {"900 K": -100}}, "gap_of_these_bands_eV": 1.97}, "ground_state": {"method": "r²SCAN", "program": "dft", "energy_above_hull_meV_per_atom": 10, "magnetic_order": "none"}, "notes_on_the_results": {"notes": ["The bands are r²SCAN's, corrected by a fit to HSE06's own levels at 54 k-points. Near the edges the fit misses a point that is left out of it by about 8 meV, on average.", "The bands have a gap of 1.97 eV, against a gap of 1.37 eV in r²SCAN with spin–orbit coupling.", "Within 0.3 eV of their bottom, the conduction bands have minima at Γ (one valley), at M (one valley, shared by 2 bands, 0.06 eV higher) and at Γ (one valley, 0.08 eV higher). Valleys with a barrier of under 15 meV between them count as one. Where two bands cross, the interpolation can make the crossing look like a valley.", "The sums count the calculated bands' states within 1.2 eV of the band edges, with BoltzTraP2's limit on the Fermi function's argument (fd._FD_XMAX) set to 60. For the second set, our script finds the mean squared velocity at each energy in bins of 0.005 meV, on up to eight randomly shifted k-meshes.", "BoltzTraP2 interpolated the bands from 626 k-points that symmetry leaves distinct, and misses further points near the edges by about 1 meV. The crystal's lattice planes lie up to 11.3 Å apart, so each k-point near a band edge was put on a line of 16 across the zone, at right angles to those planes. As a check, the sums were repeated with lines of half as many, and with a Fourier series that is smoother from one line to the next, each time with other random shifts. That changes the given tables of Seebeck coefficients and conductivities by 1% or less, with a coefficient's size taken as at least 86 μV/K and at most 500.", "The undoped values hang on the gap, and the coefficient above all on the assumption that electrons and holes have the same relaxation time. At 900 K they hold only for a perfect crystal, since a real one's defects can outnumber so few carriers. At 300 and 600 K so few carriers cross the gap that they aren't given.", "The highest power factor is sought among the dopings of 10¹⁷ to 10²¹ per cm³ that give the coefficient the carriers' own sign, and leave the Fermi level within 0.5 eV of the gap. At 900 K it is still rising at one of those limits. At 900 K its coefficient is under 100 μV/K in size, so the carriers' own conduction of heat would leave a poor thermoelectric."]}, "run_times": {"this_property": ["r²SCAN+SOC single point with band energies, 7 runs (8 atoms, 50 k-points): from 14 s (bands at 33 k-points) to 3.2 min (bands at 114 k-points) on 16 vCPUs, summing to 10 min.", "r²SCAN+SOC single point with band energies, 3 runs (8 atoms, 50 k-points): from 19 s (bands at 3 k-points) to 20 s (bands at 4 k-points) on 4 vCPUs (AMD EPYC), summing to 58 s.", "Gaussian-process model of a hybrid's correction to the bands, 3 runs: 2 s each on 4 vCPUs (AMD EPYC), summing to 6 s.", "HSE06+SOC single point with band energies, 2 runs (8 atoms, 18 k-points, light settings): 2.7 min (bands at 20 k-points) and 2.9 min (bands at 28 k-points) on 16 vCPUs (AMD EPYC).", "BoltzTraP2, band interpolation and Boltzmann transport, 3 runs (8 atoms, 12 bands): from 28 s to 36 s (both of those: 626 irreducible k-points) on 4 vCPUs (AMD EPYC), summing to 94 s.", "BoltzTraP2, band interpolation and search for valleys (8 atoms, 12 bands, 175 irreducible k-points): 11 s on 4 vCPUs (AMD EPYC).", "Together these used 4.4 vCPU-hours."]}}